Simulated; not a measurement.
{"formula": "Ca2RhPt3Al4", "space_group": "P-4m2", "property": "Bader charges", "method": {"name": "r²SCAN, with Bader's analysis of the density", "program": "our DFT code", "known_error": "In our tests on over 100 crystals, our DFT code's and VASP's mean charges of an element differed by 0.01 e in the median, and by about 0.3 e at most, in perchlorates, where our DFT code's match a calculation with all the electrons."}, "notes": ["Sites are numbered by element in the order of the structure's list, and are given only where an element's atoms differ by 0.05 e or more.", "A Bader charge is not an oxidation state: in a salt it's usually smaller, and in an alloy it also counts how the atoms share the space.", "Our own script averages the atoms' charges, and gives any maximum of the density on a bond between two like atoms of a non-metal or metalloid to those atoms.", "Electrons between the atoms, as in an electride, count as an atom's unless the density has a maximum there.", "The values leave out spin–orbit coupling."], "values": {"mean_charges_e": {"Ca": 1.45, "Rh": -1.64, "Pt": -2.9, "Al": 1.86}, "charges_of_unlike_sites_e": {"Pt1": -2.23, "Pt2": -3.24}, "mean_basin_volumes_Å3": {"Ca": 13.4, "Rh": 25.1, "Pt": 34.4, "Al": 7.3}}, "structure": {"cell": {"a": 4.238, "c": 10.249}, "sites": [["Ca", "2g", 0, 0.5, 0.2423], ["Rh", "1a", 0, 0, 0], ["Pt", "1b", 0.5, 0.5, 0], ["Pt", "2g", 0, 0.5, 0.6339], ["Al", "1c", 0.5, 0.5, 0.5], ["Al", "1d", 0, 0, 0.5], ["Al", "2g", 0, 0.5, 0.8769]], "relaxed_in": "r²SCAN", "starting_structure": "a calculated one from the Alexandria database"}, "ground_state": {"method": "r²SCAN", "program": "our DFT code", "energy_above_hull_meV_per_atom": 20, "magnetic_order": "none"}, "run_times": {"this_property": ["Our DFT code, r²SCAN single point with Bader charges (10 atoms, 486 k-points): 33 s on 4 vCPUs (AMD EPYC)."]}}